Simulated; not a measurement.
{"formula": "CsAg2I3", "space_group": "Pnma", "property": "electric field gradients and quadrupole couplings", "method": {"name": "r²SCAN+rVV10", "program": "dft", "known_error": "In our tests on 74 crystals, 83 quadrupole couplings of various elements lay typically 10% from the measured ones, and within 25% four times in five, though small ones can be far off."}, "notes": ["The gradients are for atoms at rest. Vzz is the tensor's principal value of largest size. A coupling is the size of eQVzz/h, for the isotope's tabulated quadrupole moment Q (Stone, IAEA, INDC(NDS)-0833, 2021). A site's number counts its element's sites in the structure's order.", "Spin–orbit coupling is left out, which can move the gradients at and beside I. In our tests it moved some heavy elements' by next to nothing, and Bi's in Bi₂Se₃ by over half.", "The remaining notes are on the crystal's structure and ground state.", "r²SCAN+rVV10 puts Cu's and Ag's filled d levels too high, so such a compound's gap is typically 1 to 2 eV too narrow, and can close.", "With spin–orbit coupling a gap in r²SCAN+rVV10 is usually too narrow, so it needn't be nearer the real one than the gap without."], "caution": "The crystal's structure or ground state is in some doubt; see the notes after the results.", "structure": {"cell": {"a": 13.632, "b": 5.891, "c": 11.509}, "sites": [["Cs", "4c", 0.1859, 0.25, 0.0364], ["Ag", "8d", 0.0072, 0.0012, 0.3302], ["I", "4c", 0.1185, 0.25, 0.5123], ["I", "4c", 0.3314, 0.25, 0.745], ["I", "4c", 0.4038, 0.25, 0.3379]], "relaxed_in": "r²SCAN+rVV10", "starting_structure": "a measured one from the Crystallography Open Database"}, "values": {"sites": {"Cs": {"Vzz_1e21_V_per_m2": 3.92, "asymmetry": 0.16, "isotope": "133Cs", "quadrupole_coupling_size_MHz": 0.325, "highest_NQR_line_MHz": 0.07}, "Ag": {"Vzz_1e21_V_per_m2": 4.12, "asymmetry": 0.73}, "I1": {"Vzz_1e21_V_per_m2": 13.6, "asymmetry": 0.61, "Vzz_axis": "at 44° to its shortest bond (to Ag)", "isotope": "127I", "quadrupole_coupling_size_MHz": 226, "highest_NQR_line_MHz": 63.7}, "I2": {"Vzz_1e21_V_per_m2": 27.0, "asymmetry": 0.63, "Vzz_axis": "at 32° to its shortest bond (to Ag)", "isotope": "127I", "quadrupole_coupling_size_MHz": 448, "highest_NQR_line_MHz": 126}, "I3": {"Vzz_1e21_V_per_m2": 30.2, "asymmetry": 0.64, "Vzz_axis": "at 32° to its shortest bond (to Ag)", "isotope": "127I", "quadrupole_coupling_size_MHz": 502, "highest_NQR_line_MHz": 141}}}, "ground_state": {"method": "r²SCAN+rVV10", "program": "dft", "energy_above_hull_meV_per_atom": 0, "magnetic_order": "none"}, "notes_on_the_results": {"notes": ["By Löwdin's projections, I1's p orbital along the axis of Vzz holds 1.77 electrons, and the two across it 1.82 each on average; I2's p orbital along the axis of Vzz holds 1.73 electrons, and the two across it 1.84 each on average; I3's p orbital along the axis of Vzz holds 1.70 electrons, and the two across it 1.86 each on average. These counts move charge from anions to cations, so they compare only between sites with like neighbours, and to about 0.03 electron. In our tests an imbalance of under 0.2 electron followed the gradient poorly.", "The remaining notes are on the crystal's structure and ground state.", "The crystal's relaxation moved far from the starting structure.", "The ground state's band edges weren't searched for again with spin–orbit coupling, so its gap with that may be too wide."]}, "run_times": {"this_property": ["r²SCAN+rVV10 single point with electric field gradients (24 atoms, 48 k-points): 35 s on 16 vCPUs (AMD EPYC).", "r²SCAN+rVV10 single point (24 atoms, 48 k-points): 47 s on 16 vCPUs (AMD EPYC).", "Together these used 22 vCPU-minutes."]}}